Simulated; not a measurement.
{"fragment": "BH3", "formula": "BH3", "covered_by": "F*, 14 in the cell, or 12.8 a nm²", "face": "Ir(211)", "about": "Part of a network of reactions for the thermal atomic layer deposition of Ir on itself. The slab was cut from the crystal at rev-vdW-DF2's lattice (a = 3.859 Å), and is 8.5 Å thick, with its lowest 50% of atoms held. It has (111) terraces three atoms wide, between (100) steps. In rev-vdW-DF2's tests of this slab with Cl, CO and an adatom, a finer k-mesh than the energies' moved an energy of adsorption by up to 0.008 eV (0.4%), a wider cell (where the site was the same) by 0.009 eV (0.5%), and more held layers by 0.02 eV (1.2%), where the percentages are of those energies' mean size.", "method": "Plane-wave PAW DFT in our DFT code. rev-vdW-DF2 made the structures and vibrations, from starts that learned potentials proposed, and r²SCAN+rVV10, optB88-vdW and RPBE are single points on those structures. optB88-vdW is close kin to rev-vdW-DF2, so their agreement shows little. RPBE has no dispersion, so it binds large fragments too weakly, to the slab and to each other. A star marks what is adsorbed. Energies are electronic, with no zero-point energy unless they say so. PET-MAD ran with D3 dispersion. The slab is Ir72, with its lowest 36 atoms held, in a cell of 1.09 nm² by 25 Å, with a dipole correction. Its k-mesh is 2×2 shifted for structures and 3×3 shifted for energies, which are extrapolated from a Gaussian smearing of 0.2 eV. Each energy had a search for lower electronic states. rev-vdW-DF2's also tested for a magnet, and the other methods have spin only where it found one. In a bond or a structure the slab's atoms are marked (s) and the layer's (l), and z is from the slab's highest atom under the layer alone. Atoms count as bonded within 1.22 times the sum of their covalent radii plus 0.1 Å, and hollows of different stacking aren't told apart. Wavenumbers are with the slab held still, so by the reduced mass the stretch of a bond to one of its atoms is too low, by up to about half where that atom is much the lighter. The layer is held still too, so the stretch of a heavy atom's bond to one of its light atoms can be several times too low. The layer's copies are spectators, and whatever the equation names is added to them. Every structure has that same count, which stay whole on the slab but are arranged anew, and its energy is taken against the layer alone, as its own search arranged it, which needn't be the lowest way. What is added can squeeze the spectators into the rest of a small cell, which can cost more than on a wide face at this coverage. Only a metal atom that is added, bare or in a complex, may bond to spectators, and not if one of its ligands is their like. Any other bond to one counts as another species, and so as another step. Whether such a layer would form, or last at a process's temperature, isn't tested here.", "the_layer_alone_in_rev-vdW-DF2": {"copies_by_their_bonds": {"F to 2 Ir": 8, "F to 1 Ir": 6}}, "known_errors": ["Against 9 binding energies of H, O and small molecules on Ru, Rh and Ir, derived from measurements, the mean absolute error was 0.33 eV (29% of the mean size) in rev-vdW-DF2, 0.49 (43%) in r²SCAN+rVV10, 0.33 (29%) in optB88-vdW and 0.29 (25%) in RPBE. In rev-vdW-DF2, all of them were too strong. RPBE's error is mostly that of NH₃ and two alkanes, which it binds too weakly or not at all. In rev-vdW-DF2, 7 differences between them of over 0.2 eV (0.61 on average) were 25% off, and 100% had the right sign. So rev-vdW-DF2 missed our pass mark (0.2 eV and 25%, with differences under 50% off and 85% right in sign). Trends between faces are barely tested. No measured case had a halogen, a precursor or a large ligand, or was on Mo or a compound.", "That check is of clean faces. Among spectators only two values were checked, water's binding among O on Ru and CO's barrier to burning among O on Rh (with 0.44 of a layer, against the measured 0.5), and the mean absolute error was 0.18 eV (20% of the mean size) in rev-vdW-DF2, 0.33 (37%) in r²SCAN+rVV10, 0.18 (21%) in optB88-vdW and 0.27 (30%) in RPBE. These are too few for a pass.", "A lower arrangement may exist. A fragment that is no step's reactant has seldom had such a start.", "Of 161 random states and tops on covered faces, a search twice as long from another seed found one lower by over 0.1 eV for 29 (18%), by 1.12 eV at most, and only a higher one for 25. It found one for 1 of the 2 that had none.", "In 14 random cases with no spin in the narrower cells, VASP's r²SCAN+rVV10 gave the saddles' heights over their two ends within 0.008 eV of this program's on average (1.0% of their mean size), and 0.04 eV at worst."], "search": "The learned potential PET-MAD relaxed 62 starts, and then 32 changes to the lowest. One more had DFT's state on the clean face, held while the spectators settled. Some were set aside, as it broke up (15 starts); it bonded to a spectator (6 starts); a spectator rose out of contact with the slab (1 start). Another learned potential relaxed the lowest again. DFT relaxed 3 of the proposed structures.", "reaction": "BH3(g) → BH3*", "its_energy_eV": {"covered": {"rev-vdW-DF2": -2.04, "r²SCAN+rVV10": -2.22, "optB88-vdW": -1.72, "RPBE": -1.16, "range": "1.06 eV, 59% of their mean size (0.50 eV without RPBE)", "signs": "agree"}, "clean": {"rev-vdW-DF2": -2.45, "r²SCAN+rVV10": -2.79, "optB88-vdW": -2.2, "RPBE": -1.85}}, "rise_from_the_clean_face_eV": {"rev-vdW-DF2": 0.41, "r²SCAN+rVV10": 0.57, "optB88-vdW": 0.49, "RPBE": 0.69, "range": "0.28 eV, 52% of their mean size (0.16 eV without RPBE)", "signs": "agree"}, "in_rev-vdW-DF2": {"bonded": "B to 3 Ir; H to 1 Ir (×3)", "bonded_on_the_clean_face": "B to 3 Ir; H to 1 Ir (×3)", "bonds_to_the_slab_Å": {"B1–Ir(s)": [2.11, 2.19, 2.19], "H2–Ir(s)": [1.9], "H3–Ir(s)": [1.9], "H4–Ir(s)": [1.88]}, "own_bonds_Å": {"B1–H2": 1.3, "B1–H3": 1.3, "B1–H4": 1.3}, "bader_charge_e": 0.2, "bader_charges_e": {"B1": 1.16, "H2": -0.33, "H3": -0.33, "H4": -0.3}, "work_function_eV": {"the_layer_alone": 7.7, "with_it": 7.81}, "wavenumbers_cm-1": "379 394 513 527 554 616 855 857 1115 1885 1952 1953", "to_the_nearest_spectators_Å": ["H2–F(l) 2.54", "H3–F(l) 2.54", "H3–F(l) 2.97"], "structure_Å": "B1 0.00 0.00 0.88; H2 -1.29 0.15 0.99; H3 0.41 -1.23 0.99; H4 0.67 0.82 1.65; Ir(s) -1.17 0.71 -0.82; Ir(s) 0.93 -1.01 -0.82; Ir(s) 1.20 1.48 -0.03; F(l) -3.73 -0.42 0.58; F(l) 0.33 -3.74 0.58; F(l) 2.73 -3.09 1.02"}, "doubts": ["Some of these results are doubtful; see the notes after them."], "notes_on_the_results": {"doubts": ["In rev-vdW-DF2 2 of 3 starts of BH3* on the clean face didn't stay as they were. The lowest of those became BH* + 2 H*, 1.56 eV below the given state, which may be short-lived."]}, "run_times": ["a search for a fragment's layers with the learned potential PET-MAD (98 atoms): 3,313 s on 16 vCPUs (AMD EPYC).", "anneals by molecular dynamics, and relaxations with a learned potential, and not DFT (86 atoms): 99 s on one shared H100.", "relaxations with a learned potential, and not DFT, 2 runs (86 to 90 atoms): 1 to 2 s each on one shared H100.", "rev-vdW-DF2 relaxation of a slab in our DFT code, 8 runs (86 to 90 atoms): 66 to 148 s each on 16 vCPUs (AMD EPYC, Intel Xeon).", "rev-vdW-DF2 single point on a slab in our DFT code, with a search for lower electronic states, 3 runs (86 to 90 atoms): 36 to 457 s each on 16 vCPUs (AMD EPYC).", "a search for a fragment's poses with the learned potential PET-MAD (76 atoms): 160 s on 16 vCPUs (AMD EPYC).", "a search for a fragment's poses among spectators with the learned potential PET-MAD (90 atoms): 350 s on 16 vCPUs (AMD EPYC).", "a search for spectators' places around a held fragment with the learned potential PET-MAD (90 atoms): 87 s on 16 vCPUs (Intel Xeon).", "r²SCAN+rVV10 single point on a slab in our DFT code, with a search for lower electronic states, 2 runs (86 to 90 atoms): 187 to 219 s each on 16 vCPUs (AMD EPYC).", "optB88-vdW single point on a slab in our DFT code, with a search for lower electronic states, 2 runs (86 to 90 atoms): 60 to 126 s each on 16 vCPUs (AMD EPYC, Intel Xeon).", "RPBE single point on a slab in our DFT code, with a search for lower electronic states, 2 runs (86 to 90 atoms): 53 to 116 s each on 16 vCPUs (AMD EPYC, Intel Xeon).", "rev-vdW-DF2 force constants of an adsorbate by finite differences in our DFT code (90 atoms): 772 s on 16 vCPUs (Intel Xeon)."]}